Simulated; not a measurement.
{"material": "amorphous AlSmO₃ on 4H-SiC", "family": "amorphous insulators on GaN and silicon carbide", "design": {"channel": "4H-SiC", "host": "Al", "guest": "Sm", "share": 0.5, "nitrogen": 0}, "what": "one periodic stack of amorphous AlSmO₃ and 4H-SiC(0001), with two interfaces", "formula": "Al20Sm20C120H24O72Si120", "method": "Quenched from the melt with the learned potential PET-MAD, and partly relaxed in r²SCAN (our DFT code) with the channel's inner planes held. The barriers use this stack's line-up, HSE06 edges for the channel, and dielectric-dependent PBE0 edges for the vibrating glass. The channel is two mirrored halves, whose backs are capped with hydrogen and face each other across a gap.", "check_against_measurements": {"summary": "Barriers for holes were compared with 18 photoemission values from three groups, mostly of simple oxides on GaN. A change of insulator within one group's values was 0.63 eV off, against 1.03 eV for predicting no change, but among the metal oxides alone it was hardly better than predicting no change. Barriers for electrons failed the same check (1.6 eV off, no better than no change), and oxynitrides, the interface's own dipole and the other properties are unchecked.", "properties": {"barrier for holes": {"bar": "missed, with an error in a change of 0.63 eV, where 0.5 was allowed and predicting no change gives 1.03", "least_change_taken_as_resolved": "0.65 eV"}}, "failed": {"barrier for electrons": "an error in a change of 1.63 eV, against a bar of 0.50 and 1.60 for predicting no change"}}, "known_limit": "Against 12 measured cases on GaN and SiC, ten of this method's conduction edges were within about 0.8 eV, as often high as low. MgO's was about 3 eV too low, and that of an oxide of Al and Ti 1.5 eV too high. So a change in the barrier for electrons between insulators was no better than predicting none. Where our DFT code holds a lanthanide's 4f shell in the core, it uses pslibrary's PAW files with an added f projector. That projector was set by agreement with VASP, so a repeat in VASP isn't wholly independent.", "caveats": ["The learned potential treated Sm as Y. DFT has Sm with its 4f shell in the core, so the edges leave out any 4f levels.", "By our own rule, a cell is partly crystallised if its cations' strongest Bragg peak is over half a perfect crystal's. Glassy ones have 0.15 to 0.4 of it, and some lie between.", "The hybrid's gaps of these glasses can miss those of real films by about 2 eV either way. Silica's is 9.9 eV against a measured 8.9 (Afanas'ev and Stesmans, 2000), and MgO's barriers on GaN are 2.3 eV for holes and 0.1 for electrons, against a measured 1.2 and 2.8 (Supardan and colleagues, 2019)."], "against_photoemission": "This very pair wasn't compared. In the check's Al₂O₃ on 4H-SiC, the insulator's conduction edge over the channel's valence edge is 0.82 eV below one group's measured value, and the barrier for holes is 0.71 eV above one group's measured value. In the check's Al₂Hf₂O₇ on 4H-SiC, the insulator's conduction edge over the channel's valence edge is 0.24 eV below one group's measured value, and the barrier for holes is 1.01 eV above one group's measured value. This design may miss by another amount.", "quench_ps": 13.8, "partly_crystallised": false, "strongest_bragg_peak_of_the_cations": 0.223, "barriers_ev": {"electrons": 0.774, "holes": 2.316}, "r2scan_gap_at_one_k_point_ev": 3.087, "largest_force_left_ev_angstrom": 0.285, "structure_from_learned_potential": {"lattice_angstrom": [[9.228, 5.328, 0.0], [-9.228, 5.328, 0.0], [0.0, 0.0, 44.578]], "sites_fractional": [["Si", 0.0042, 0.5024, 0.6141], ["Si", 0.164, 0.8348, 0.6156], ["Si", 0.9998, 0.0005, 0.6132], ["Si", 0.1687, 0.336, 0.6131], ["Si", 0.3364, 0.6761, 0.6144], ["Si", 0.337, 0.1713, 0.6159], ["Si", 0.5016, 0.5039, 0.6172], ["Si", 0.662, 0.8351, 0.6153], ["Si", 0.5063, 0.0076, 0.6142], ["Si", 0.672, 0.3403, 0.6167], ["Si", 0.8304, 0.6704, 0.6155], ["Si", 0.835, 0.1698, 0.6154], ["C", 0.1683, 0.6703, 0.6007], ["C", 0.3347, 0.003, 0.6018], ["C", 0.1694, 0.1687, 0.6003], ["C", 0.336, 0.5058, 0.602], ["C", 0.5004, 0.8385, 0.6], ["C", 0.5031, 0.3382, 0.6022], ["C", 0.6642, 0.6691, 0.6013], ["C", 0.8316, 0.001, 0.6011], ["C", 0.6713, 0.1739, 0.601], ["C", 0.8369, 0.505, 0.6016], ["C", 0.9985, 0.8343, 0.6005], ["C", 0.0011, 0.3349, 0.6002], ["Si", 0.167, 0.6674, 0.5582], ["Si", 0.3334, 0.0006, 0.5588], ["Si", 0.1674, 0.1668, 0.5581], ["Si", 0.3343, 0.5013, 0.5586], ["Si", 0.4999, 0.834, 0.558], ["Si", 0.5007, 0.3344, 0.5591], ["Si", 0.666, 0.6668, 0.5587], ["Si", 0.8325, 0.9998, 0.5585], ["Si", 0.6677, 0.1683, 0.5585], ["Si", 0.8337, 0.5007, 0.5588], ["Si", 0.9995, 0.8331, 0.5583], ["Si", 0.9997, 0.3333, 0.558], ["C", 0.1667, 0.5, 0.5443], ["C", 0.3333, 0.8333, 0.5443], ["C", 0.1667, 1.0, 0.5443], ["C", 0.3333, 0.3333, 0.5443], ["C", 0.5, 0.6667, 0.5443], ["C", 0.5, 0.1667, 0.5443], ["C", 0.6667, 0.5, 0.5443], ["C", 0.8333, 0.8333, 0.5443], ["C", 0.6667, 1.0, 0.5443], ["C", 0.8333, 0.3333, 0.5443], ["C", 0.0, 0.6667, 0.5443], ["C", 0.0, 0.1667, 0.5443], ["Si", 0.1667, 0.5, 0.5018], ["Si", 0.3333, 0.8333, 0.5018], ["Si", 0.1667, 1.0, 0.5018], ["Si", 0.3333, 0.3333, 0.5018], ["Si", 0.5, 0.6667, 0.5018], ["Si", 0.5, 0.1667, 0.5018], ["Si", 0.6667, 0.5, 0.5018], ["Si", 0.8333, 0.8333, 0.5018], ["Si", 0.6667, 1.0, 0.5018], ["Si", 0.8333, 0.3333, 0.5018], ["Si", 0.0, 0.6667, 0.5018], ["Si", 0.0, 0.1667, 0.5018], ["C", 0.1667, 0.6667, 0.4876], ["C", 0.3333, 0.0, 0.4876], ["C", 0.1667, 0.1667, 0.4876], ["C", 0.3333, 0.5, 0.4876], ["C", 0.5, 0.8333, 0.4876], ["C", 0.5, 0.3333, 0.4876], ["C", 0.6667, 0.6667, 0.4876], ["C", 0.8333, 0.0, 0.4876], ["C", 0.6667, 0.1667, 0.4876], ["C", 0.8333, 0.5, 0.4876], ["C", 0.0, 0.8333, 0.4876], ["C", 0.0, 0.3333, 0.4876], ["Si", 0.1667, 0.6667, 0.4453], ["Si", 0.3333, 0.0, 0.4453], ["Si", 0.1667, 0.1667, 0.4453], ["Si", 0.3333, 0.5, 0.4453], ["Si", 0.5, 0.8333, 0.4453], ["Si", 0.5, 0.3333, 0.4453], ["Si", 0.6667, 0.6667, 0.4453], ["Si", 0.8333, 0.0, 0.4453], ["Si", 0.6667, 0.1667, 0.4453], ["Si", 0.8333, 0.5, 0.4453], ["Si", 0.0, 0.8333, 0.4453], ["Si", 0.0, 0.3333, 0.4453], ["C", 1.0, 0.5, 0.4313], ["C", 0.1667, 0.8333, 0.4313], ["C", 0.0, 0.0, 0.4313], ["C", 0.1667, 0.3333, 0.4313], ["C", 0.3333, 0.6667, 0.4313], ["C", 0.3333, 0.1667, 0.4313], ["C", 0.5, 0.5, 0.4313], ["C", 0.6667, 0.8333, 0.4313], ["C", 0.5, 1.0, 0.4313], ["C", 0.6667, 0.3333, 0.4313], ["C", 0.8333, 0.6667, 0.4313], ["C", 0.8333, 0.1667, 0.4313], ["Si", 1.0, 0.5, 0.3888], ["Si", 0.1667, 0.8333, 0.3888], ["Si", 0.0, 0.0, 0.3888], ["Si", 0.1667, 0.3333, 0.3888], ["Si", 0.3333, 0.6667, 0.3888], ["Si", 0.3333, 0.1667, 0.3888], ["Si", 0.5, 0.5, 0.3888], ["Si", 0.6667, 0.8333, 0.3888], ["Si", 0.5, 1.0, 0.3888], ["Si", 0.6667, 0.3333, 0.3888], ["Si", 0.8333, 0.6667, 0.3888], ["Si", 0.8333, 0.1667, 0.3888], ["C", 0.1667, 0.6667, 0.3747], ["C", 0.3333, 0.0, 0.3747], ["C", 0.1667, 0.1667, 0.3747], ["C", 0.3333, 0.5, 0.3747], ["C", 0.5, 0.8333, 0.3747], ["C", 0.5, 0.3333, 0.3747], ["C", 0.6667, 0.6667, 0.3747], ["C", 0.8333, 0.0, 0.3747], ["C", 0.6667, 0.1667, 0.3747], ["C", 0.8333, 0.5, 0.3747], ["C", 0.0, 0.8333, 0.3747], ["C", 0.0, 0.3333, 0.3747], ["H", 0.1667, 0.6667, 0.3507], ["H", 0.3333, 0.0, 0.3507], ["H", 0.1667, 0.1667, 0.3507], ["H", 0.3333, 0.5, 0.3507], ["H", 0.5, 0.8333, 0.3507], ["H", 0.5, 0.3333, 0.3507], ["H", 0.6667, 0.6667, 0.3507], ["H", 0.8333, 0.0, 0.3507], ["H", 0.6667, 0.1667, 0.3507], ["H", 0.8333, 0.5, 0.3507], ["H", 0.0, 0.8333, 0.3507], ["H", 0.0, 0.3333, 0.3507], ["Si", 0.0004, 0.4971, 0.0014], ["Si", 0.1629, 0.8313, 0.9992], ["Si", 0.9966, 0.0007, 0.9995], ["Si", 0.1674, 0.3339, 0.9996], ["Si", 0.3335, 0.6678, 0.0002], ["Si", 0.3325, 0.1741, 0.9975], ["Si", 0.4984, 0.5025, 0.9997], ["Si", 0.6603, 0.8294, 0.0018], ["Si", 0.4969, 0.0011, 0.9991], ["Si", 0.6677, 0.3362, 0.9988], ["Si", 0.8393, 0.6665, 0.0007], ["Si", 0.8275, 0.1648, 0.0017], ["C", 0.1663, 0.6672, 0.0142], ["C", 0.3299, 0.002, 0.012], ["C", 0.1642, 0.1667, 0.0134], ["C", 0.3327, 0.5008, 0.0144], ["C", 0.4973, 0.8349, 0.0145], ["C", 0.5011, 0.3366, 0.0131], ["C", 0.6682, 0.6656, 0.0136], ["C", 0.8293, 0.9979, 0.0147], ["C", 0.6626, 0.1679, 0.014], ["C", 0.834, 0.4985, 0.0146], ["C", 0.0007, 0.836, 0.0139], ["C", 0.9989, 0.3304, 0.014], ["Si", 0.1668, 0.6671, 0.0565], ["Si", 0.3325, 0.0006, 0.0556], ["Si", 0.1664, 0.1667, 0.056], ["Si", 0.3332, 0.4999, 0.0566], ["Si", 0.4994, 0.8339, 0.0567], ["Si", 0.5002, 0.3338, 0.0559], ["Si", 0.6669, 0.6661, 0.0565], ["Si", 0.8328, 0.9996, 0.0568], ["Si", 0.6655, 0.1669, 0.0564], ["Si", 0.8331, 0.4994, 0.0567], ["Si", 0.0005, 0.8342, 0.0564], ["Si", 0.0001, 0.3328, 0.0566], ["C", 0.1667, 0.5, 0.0705], ["C", 0.3333, 0.8333, 0.0705], ["C", 0.1667, 1.0, 0.0705], ["C", 0.3333, 0.3333, 0.0705], ["C", 0.5, 0.6667, 0.0705], ["C", 0.5, 0.1667, 0.0705], ["C", 0.6667, 0.5, 0.0705], ["C", 0.8333, 0.8333, 0.0705], ["C", 0.6667, 1.0, 0.0705], ["C", 0.8333, 0.3333, 0.0705], ["C", 0.0, 0.6667, 0.0705], ["C", 0.0, 0.1667, 0.0705], ["Si", 0.1667, 0.5, 0.113], ["Si", 0.3333, 0.8333, 0.113], ["Si", 0.1667, 1.0, 0.113], ["Si", 0.3333, 0.3333, 0.113], ["Si", 0.5, 0.6667, 0.113], ["Si", 0.5, 0.1667, 0.113], ["Si", 0.6667, 0.5, 0.113], ["Si", 0.8333, 0.8333, 0.113], ["Si", 0.6667, 1.0, 0.113], ["Si", 0.8333, 0.3333, 0.113], ["Si", 0.0, 0.6667, 0.113], ["Si", 0.0, 0.1667, 0.113], ["C", 0.1667, 0.6667, 0.1271], ["C", 0.3333, 0.0, 0.1271], ["C", 0.1667, 0.1667, 0.1271], ["C", 0.3333, 0.5, 0.1271], ["C", 0.5, 0.8333, 0.1271], ["C", 0.5, 0.3333, 0.1271], ["C", 0.6667, 0.6667, 0.1271], ["C", 0.8333, 0.0, 0.1271], ["C", 0.6667, 0.1667, 0.1271], ["C", 0.8333, 0.5, 0.1271], ["C", 0.0, 0.8333, 0.1271], ["C", 0.0, 0.3333, 0.1271], ["Si", 0.1667, 0.6667, 0.1695], ["Si", 0.3333, 0.0, 0.1695], ["Si", 0.1667, 0.1667, 0.1695], ["Si", 0.3333, 0.5, 0.1695], ["Si", 0.5, 0.8333, 0.1695], ["Si", 0.5, 0.3333, 0.1695], ["Si", 0.6667, 0.6667, 0.1695], ["Si", 0.8333, 0.0, 0.1695], ["Si", 0.6667, 0.1667, 0.1695], ["Si", 0.8333, 0.5, 0.1695], ["Si", 0.0, 0.8333, 0.1695], ["Si", 0.0, 0.3333, 0.1695], ["C", 1.0, 0.5, 0.1834], ["C", 0.1667, 0.8333, 0.1834], ["C", 0.0, 0.0, 0.1834], ["C", 0.1667, 0.3333, 0.1834], ["C", 0.3333, 0.6667, 0.1834], ["C", 0.3333, 0.1667, 0.1834], ["C", 0.5, 0.5, 0.1834], ["C", 0.6667, 0.8333, 0.1834], ["C", 0.5, 1.0, 0.1834], ["C", 0.6667, 0.3333, 0.1834], ["C", 0.8333, 0.6667, 0.1834], ["C", 0.8333, 0.1667, 0.1834], ["Si", 1.0, 0.5, 0.2259], ["Si", 0.1667, 0.8333, 0.2259], ["Si", 0.0, 0.0, 0.2259], ["Si", 0.1667, 0.3333, 0.2259], ["Si", 0.3333, 0.6667, 0.2259], ["Si", 0.3333, 0.1667, 0.2259], ["Si", 0.5, 0.5, 0.2259], ["Si", 0.6667, 0.8333, 0.2259], ["Si", 0.5, 1.0, 0.2259], ["Si", 0.6667, 0.3333, 0.2259], ["Si", 0.8333, 0.6667, 0.2259], ["Si", 0.8333, 0.1667, 0.2259], ["C", 0.1667, 0.6667, 0.2401], ["C", 0.3333, 0.0, 0.2401], ["C", 0.1667, 0.1667, 0.2401], ["C", 0.3333, 0.5, 0.2401], ["C", 0.5, 0.8333, 0.2401], ["C", 0.5, 0.3333, 0.2401], ["C", 0.6667, 0.6667, 0.2401], ["C", 0.8333, 0.0, 0.2401], ["C", 0.6667, 0.1667, 0.2401], ["C", 0.8333, 0.5, 0.2401], ["C", 0.0, 0.8333, 0.2401], ["C", 0.0, 0.3333, 0.2401], ["H", 0.1667, 0.6667, 0.2641], ["H", 0.3333, 0.0, 0.2641], ["H", 0.1667, 0.1667, 0.2641], ["H", 0.3333, 0.5, 0.2641], ["H", 0.5, 0.8333, 0.2641], ["H", 0.5, 0.3333, 0.2641], ["H", 0.6667, 0.6667, 0.2641], ["H", 0.8333, 0.0, 0.2641], ["H", 0.6667, 0.1667, 0.2641], ["H", 0.8333, 0.5, 0.2641], ["H", 0.0, 0.8333, 0.2641], ["H", 0.0, 0.3333, 0.2641], ["O", 0.4086, 0.0577, 0.7891], ["O", 0.7176, 0.2131, 0.8847], ["Al", 0.5929, 0.1055, 0.7899], ["Sm", 0.9185, 0.4248, 0.8815], ["Al", 0.492, 0.8599, 0.6739], ["O", 0.3226, 0.5049, 0.9187], ["O", 0.614, 0.0896, 0.8287], ["Sm", 0.7855, 0.5156, 0.7991], ["Sm", 0.9236, 0.8232, 0.752], ["O", 0.8629, 0.5573, 0.8444], ["O", 0.8135, 0.6685, 0.6518], ["O", 0.3337, 0.2032, 0.9621], ["Al", 0.1477, 0.4695, 0.9374], ["Al", 0.3319, 0.6173, 0.8087], ["O", 0.251, 0.4956, 0.6984], ["Sm", 0.3808, 0.0021, 0.8483], ["O", 0.472, 0.3876, 0.7904], ["Sm", 0.319, 0.8734, 0.9264], ["O", 0.5825, 0.8355, 0.7072], ["Al", 0.477, 0.6757, 0.9358], ["O", 0.4951, 0.5158, 0.9622], ["O", 0.417, 0.2466, 0.8519], ["O", 0.1464, 0.6226, 0.9189], ["O", 0.6329, 0.8276, 0.6518], ["O", 0.9151, 0.1879, 0.8533], ["Sm", 0.0017, 0.7651, 0.8674], ["O", 0.3383, 0.6946, 0.6526], ["O", 0.4277, 0.0812, 0.8992], ["O", 0.8974, 0.5979, 0.9093], ["O", 0.6324, 0.9746, 0.7741], ["O", 0.3433, 0.4913, 0.8344], ["Al", 0.3931, 0.2241, 0.8913], ["O", 0.4978, 0.5103, 0.727], ["O", 0.3559, 0.7742, 0.8269], ["O", 0.1312, 0.8877, 0.7241], ["O", 0.6542, 0.8271, 0.9644], ["Al", 0.7258, 0.0944, 0.8578], ["O", 0.7097, 0.6643, 0.7801], ["O", 0.6664, 0.1185, 0.7228], ["Al", 0.7805, 0.2884, 0.7393], ["O", 0.1083, 0.6288, 0.7035], ["O", 0.8598, 0.0042, 0.7397], ["O", 0.6672, 0.9018, 0.8577], ["O", 0.9574, 0.3151, 0.7387], ["O", 0.3791, 0.914, 0.6956], ["O", 0.0798, 0.1659, 0.6994], ["Al", 0.3713, 0.3417, 0.8255], ["O", 0.1614, 0.3262, 0.6502], ["Sm", 0.877, 0.5531, 0.6844], ["Sm", 0.2991, 0.6448, 0.8766], ["O", 0.2798, 0.7505, 0.7515], ["O", 0.8623, 0.6576, 0.9645], ["Sm", 0.0131, 0.1462, 0.8946], ["O", 0.1466, 0.8081, 0.962], ["O", 0.1481, 0.9238, 0.8326], ["O", 0.0109, 0.4961, 0.9644], ["O", 0.4607, 0.6512, 0.7816], ["O", 0.4981, 0.3674, 0.9143], ["O", 0.8306, 0.7027, 0.7114], ["O", 0.6317, 0.6957, 0.9115], ["Al", 0.7298, 0.8542, 0.8904], ["O", 0.4596, 0.8002, 0.9105], ["O", 0.497, 0.5046, 0.6546], ["Sm", 0.1695, 0.9969, 0.6819], ["O", 0.6833, 0.3471, 0.6534], ["O", 0.1774, 0.2813, 0.7548], ["Sm", 0.6506, 0.6837, 0.6876], ["Al", 0.1797, 0.5699, 0.6738], ["Sm", 0.6868, 0.5432, 0.9312], ["Al", 0.0097, 0.6401, 0.9429], ["Sm", 0.6703, 0.8443, 0.8068], ["O", 0.0215, 0.5043, 0.6513], ["O", 0.7837, 0.0099, 0.9142], ["Al", 0.0803, 0.0184, 0.8114], ["O", 0.6781, 0.3421, 0.9617], ["O", 0.9711, 0.9972, 0.9629], ["Al", 0.676, 0.9685, 0.7351], ["O", 0.8532, 0.1715, 0.6522], ["O", 0.7357, 0.3837, 0.7144], ["Sm", 0.6537, 0.1666, 0.9314], ["O", 0.185, 0.2066, 0.8194], ["O", 0.809, 0.1441, 0.9649], ["O", 0.1592, 0.5255, 0.7927], ["O", 0.8961, 0.9468, 0.8077], ["Sm", 0.0736, 0.334, 0.8204], ["O", 0.9754, 0.6742, 0.7785], ["O", 0.1319, 0.9904, 0.7759], ["Sm", 0.3238, 0.1835, 0.7598], ["Al", 0.5313, 0.5487, 0.7654], ["Sm", 0.1854, 0.5129, 0.7435], ["Al", 0.0122, 0.1814, 0.7351], ["Sm", 0.5524, 0.1783, 0.688], ["O", 0.0052, 0.0133, 0.6504], ["Al", 0.8096, 0.9869, 0.9517], ["O", 0.3419, 0.6705, 0.9637], ["O", 0.3711, 0.1874, 0.7123], ["O", 0.2285, 0.8191, 0.8784], ["Sm", 0.3392, 0.359, 0.6892], ["O", 0.1481, 0.8301, 0.6517], ["O", 0.9106, 0.8955, 0.8826], ["Al", 0.2338, 0.8037, 0.7186], ["O", 0.5295, 0.0141, 0.6507], ["O", 0.1023, 0.4862, 0.8548], ["O", 0.7233, 0.2876, 0.7777], ["O", 0.3406, 0.1761, 0.6532], ["Al", 0.3358, 0.3438, 0.9373], ["O", 0.1807, 0.3488, 0.9626], ["O", 0.2311, 0.2097, 0.9056], ["Al", 0.0053, 0.1693, 0.6648], ["O", 0.0079, 0.3305, 0.9143], ["O", 0.4937, 0.0031, 0.9622], ["Sm", 0.2036, 0.8163, 0.7888]]}, "structure_after_r2scan": {"lattice_angstrom": [[9.228, 5.328, 0.0], [-9.228, 5.328, 0.0], [0.0, 0.0, 44.578]], "sites_fractional": [["Si", 0.0036, 0.5003, 0.6135], ["Si", 0.1628, 0.8318, 0.6144], ["Si", 0.9976, 0.9985, 0.6126], ["Si", 0.1658, 0.3322, 0.6124], ["Si", 0.3343, 0.6729, 0.6136], ["Si", 0.3337, 0.1672, 0.6152], ["Si", 0.5001, 0.5014, 0.616], ["Si", 0.6616, 0.8351, 0.6143], ["Si", 0.503, 0.004, 0.6134], ["Si", 0.67, 0.338, 0.6161], ["Si", 0.8305, 0.6693, 0.6146], ["Si", 0.8326, 0.1679, 0.6147], ["C", 0.1672, 0.6679, 0.5999], ["C", 0.333, 0.0005, 0.6011], ["C", 0.1674, 0.1661, 0.5997], ["C", 0.3338, 0.503, 0.6016], ["C", 0.4985, 0.8359, 0.5994], ["C", 0.5009, 0.3353, 0.6017], ["C", 0.6636, 0.668, 0.6008], ["C", 0.8305, 0.0, 0.6004], ["C", 0.6686, 0.1713, 0.6008], ["C", 0.8359, 0.5031, 0.6013], ["C", 0.9978, 0.8332, 0.5999], ["C", 0.9992, 0.3329, 0.5996], ["Si", 0.1668, 0.667, 0.5579], ["Si", 0.3331, 0.0001, 0.5585], ["Si", 0.1671, 0.1662, 0.5578], ["Si", 0.3337, 0.5007, 0.5585], ["Si", 0.4995, 0.8335, 0.5577], ["Si", 0.5003, 0.3337, 0.5589], ["Si", 0.6659, 0.6667, 0.5585], ["Si", 0.8324, 0.9997, 0.5581], ["Si", 0.6674, 0.1679, 0.5584], ["Si", 0.8337, 0.5004, 0.5586], ["Si", 0.9994, 0.8331, 0.558], ["Si", 0.9993, 0.3329, 0.5578], ["C", 0.1667, 0.5, 0.5443], ["C", 0.3333, 0.8333, 0.5443], ["C", 0.1667, 1.0, 0.5443], ["C", 0.3333, 0.3333, 0.5443], ["C", 0.5, 0.6667, 0.5443], ["C", 0.5, 0.1667, 0.5443], ["C", 0.6667, 0.5, 0.5443], ["C", 0.8333, 0.8333, 0.5443], ["C", 0.6667, 1.0, 0.5443], ["C", 0.8333, 0.3333, 0.5443], ["C", 0.0, 0.6667, 0.5443], ["C", 0.0, 0.1667, 0.5443], ["Si", 0.1667, 0.5, 0.5018], ["Si", 0.3333, 0.8333, 0.5018], ["Si", 0.1667, 1.0, 0.5018], ["Si", 0.3333, 0.3333, 0.5018], ["Si", 0.5, 0.6667, 0.5018], ["Si", 0.5, 0.1667, 0.5018], ["Si", 0.6667, 0.5, 0.5018], ["Si", 0.8333, 0.8333, 0.5018], ["Si", 0.6667, 1.0, 0.5018], ["Si", 0.8333, 0.3333, 0.5018], ["Si", 0.0, 0.6667, 0.5018], ["Si", 0.0, 0.1667, 0.5018], ["C", 0.1667, 0.6667, 0.4876], ["C", 0.3333, 0.0, 0.4876], ["C", 0.1667, 0.1667, 0.4876], ["C", 0.3333, 0.5, 0.4876], ["C", 0.5, 0.8333, 0.4876], ["C", 0.5, 0.3333, 0.4876], ["C", 0.6667, 0.6667, 0.4876], ["C", 0.8333, 0.0, 0.4876], ["C", 0.6667, 0.1667, 0.4876], ["C", 0.8333, 0.5, 0.4876], ["C", 0.0, 0.8333, 0.4876], ["C", 0.0, 0.3333, 0.4876], ["Si", 0.1667, 0.6667, 0.4453], ["Si", 0.3333, 0.0, 0.4453], ["Si", 0.1667, 0.1667, 0.4453], ["Si", 0.3333, 0.5, 0.4453], ["Si", 0.5, 0.8333, 0.4453], ["Si", 0.5, 0.3333, 0.4453], ["Si", 0.6667, 0.6667, 0.4453], ["Si", 0.8333, 0.0, 0.4453], ["Si", 0.6667, 0.1667, 0.4453], ["Si", 0.8333, 0.5, 0.4453], ["Si", 0.0, 0.8333, 0.4453], ["Si", 0.0, 0.3333, 0.4453], ["C", 1.0, 0.5, 0.4313], ["C", 0.1667, 0.8333, 0.4313], ["C", 0.0, 0.0, 0.4313], ["C", 0.1667, 0.3333, 0.4313], ["C", 0.3333, 0.6667, 0.4313], ["C", 0.3333, 0.1667, 0.4313], ["C", 0.5, 0.5, 0.4313], ["C", 0.6667, 0.8333, 0.4313], ["C", 0.5, 1.0, 0.4313], ["C", 0.6667, 0.3333, 0.4313], ["C", 0.8333, 0.6667, 0.4313], ["C", 0.8333, 0.1667, 0.4313], ["Si", 1.0, 0.5, 0.3888], ["Si", 0.1667, 0.8333, 0.3888], ["Si", 0.0, 0.0, 0.3888], ["Si", 0.1667, 0.3333, 0.3888], ["Si", 0.3333, 0.6667, 0.3888], ["Si", 0.3333, 0.1667, 0.3888], ["Si", 0.5, 0.5, 0.3888], ["Si", 0.6667, 0.8333, 0.3888], ["Si", 0.5, 1.0, 0.3888], ["Si", 0.6667, 0.3333, 0.3888], ["Si", 0.8333, 0.6667, 0.3888], ["Si", 0.8333, 0.1667, 0.3888], ["C", 0.1667, 0.6667, 0.3747], ["C", 0.3333, 0.0, 0.3747], ["C", 0.1667, 0.1667, 0.3747], ["C", 0.3333, 0.5, 0.3747], ["C", 0.5, 0.8333, 0.3747], ["C", 0.5, 0.3333, 0.3747], ["C", 0.6667, 0.6667, 0.3747], ["C", 0.8333, 0.0, 0.3747], ["C", 0.6667, 0.1667, 0.3747], ["C", 0.8333, 0.5, 0.3747], ["C", 0.0, 0.8333, 0.3747], ["C", 0.0, 0.3333, 0.3747], ["H", 0.1667, 0.6667, 0.3507], ["H", 0.3333, 0.0, 0.3507], ["H", 0.1667, 0.1667, 0.3507], ["H", 0.3333, 0.5, 0.3507], ["H", 0.5, 0.8333, 0.3507], ["H", 0.5, 0.3333, 0.3507], ["H", 0.6667, 0.6667, 0.3507], ["H", 0.8333, 0.0, 0.3507], ["H", 0.6667, 0.1667, 0.3507], ["H", 0.8333, 0.5, 0.3507], ["H", 0.0, 0.8333, 0.3507], ["H", 0.0, 0.3333, 0.3507], ["Si", 0.0015, 0.4939, 0.002], ["Si", 0.1629, 0.828, 0.9999], ["Si", 0.9992, 0.9983, 0.9999], ["Si", 0.1684, 0.3315, 0.0003], ["Si", 0.3351, 0.6664, 0.0011], ["Si", 0.3336, 0.1712, 0.9982], ["Si", 0.4997, 0.5008, 0.0005], ["Si", 0.6633, 0.8287, 0.002], ["Si", 0.4998, 0.0003, 0.9999], ["Si", 0.6691, 0.3341, 0.9994], ["Si", 0.8412, 0.6646, 0.001], ["Si", 0.8304, 0.1638, 0.0021], ["C", 0.1671, 0.6645, 0.0146], ["C", 0.331, 0.9995, 0.0122], ["C", 0.1657, 0.1648, 0.0139], ["C", 0.3336, 0.499, 0.0148], ["C", 0.4999, 0.8337, 0.0149], ["C", 0.5021, 0.3346, 0.0135], ["C", 0.67, 0.6645, 0.0137], ["C", 0.8315, 0.9967, 0.0149], ["C", 0.6653, 0.1668, 0.0144], ["C", 0.8356, 0.4968, 0.0149], ["C", 0.0016, 0.834, 0.0144], ["C", 0.0006, 0.3285, 0.0146], ["Si", 0.1669, 0.6665, 0.0567], ["Si", 0.3325, 0.0, 0.0556], ["Si", 0.1665, 0.1662, 0.0562], ["Si", 0.3333, 0.4995, 0.0567], ["Si", 0.4999, 0.8337, 0.0568], ["Si", 0.5004, 0.3335, 0.056], ["Si", 0.6674, 0.6659, 0.0565], ["Si", 0.8329, 0.9993, 0.0569], ["Si", 0.666, 0.1668, 0.0566], ["Si", 0.8333, 0.499, 0.0568], ["Si", 0.0006, 0.8338, 0.0566], ["Si", 0.0003, 0.3324, 0.0568], ["C", 0.1667, 0.5, 0.0705], ["C", 0.3333, 0.8333, 0.0705], ["C", 0.1667, 1.0, 0.0705], ["C", 0.3333, 0.3333, 0.0705], ["C", 0.5, 0.6667, 0.0705], ["C", 0.5, 0.1667, 0.0705], ["C", 0.6667, 0.5, 0.0705], ["C", 0.8333, 0.8333, 0.0705], ["C", 0.6667, 1.0, 0.0705], ["C", 0.8333, 0.3333, 0.0705], ["C", 0.0, 0.6667, 0.0705], ["C", 0.0, 0.1667, 0.0705], ["Si", 0.1667, 0.5, 0.113], ["Si", 0.3333, 0.8333, 0.113], ["Si", 0.1667, 1.0, 0.113], ["Si", 0.3333, 0.3333, 0.113], ["Si", 0.5, 0.6667, 0.113], ["Si", 0.5, 0.1667, 0.113], ["Si", 0.6667, 0.5, 0.113], ["Si", 0.8333, 0.8333, 0.113], ["Si", 0.6667, 1.0, 0.113], ["Si", 0.8333, 0.3333, 0.113], ["Si", 0.0, 0.6667, 0.113], ["Si", 0.0, 0.1667, 0.113], ["C", 0.1667, 0.6667, 0.1271], ["C", 0.3333, 0.0, 0.1271], ["C", 0.1667, 0.1667, 0.1271], ["C", 0.3333, 0.5, 0.1271], ["C", 0.5, 0.8333, 0.1271], ["C", 0.5, 0.3333, 0.1271], ["C", 0.6667, 0.6667, 0.1271], ["C", 0.8333, 0.0, 0.1271], ["C", 0.6667, 0.1667, 0.1271], ["C", 0.8333, 0.5, 0.1271], ["C", 0.0, 0.8333, 0.1271], ["C", 0.0, 0.3333, 0.1271], ["Si", 0.1667, 0.6667, 0.1695], ["Si", 0.3333, 0.0, 0.1695], ["Si", 0.1667, 0.1667, 0.1695], ["Si", 0.3333, 0.5, 0.1695], ["Si", 0.5, 0.8333, 0.1695], ["Si", 0.5, 0.3333, 0.1695], ["Si", 0.6667, 0.6667, 0.1695], ["Si", 0.8333, 0.0, 0.1695], ["Si", 0.6667, 0.1667, 0.1695], ["Si", 0.8333, 0.5, 0.1695], ["Si", 0.0, 0.8333, 0.1695], ["Si", 0.0, 0.3333, 0.1695], ["C", 1.0, 0.5, 0.1834], ["C", 0.1667, 0.8333, 0.1834], ["C", 0.0, 0.0, 0.1834], ["C", 0.1667, 0.3333, 0.1834], ["C", 0.3333, 0.6667, 0.1834], ["C", 0.3333, 0.1667, 0.1834], ["C", 0.5, 0.5, 0.1834], ["C", 0.6667, 0.8333, 0.1834], ["C", 0.5, 1.0, 0.1834], ["C", 0.6667, 0.3333, 0.1834], ["C", 0.8333, 0.6667, 0.1834], ["C", 0.8333, 0.1667, 0.1834], ["Si", 1.0, 0.5, 0.2259], ["Si", 0.1667, 0.8333, 0.2259], ["Si", 0.0, 0.0, 0.2259], ["Si", 0.1667, 0.3333, 0.2259], ["Si", 0.3333, 0.6667, 0.2259], ["Si", 0.3333, 0.1667, 0.2259], ["Si", 0.5, 0.5, 0.2259], ["Si", 0.6667, 0.8333, 0.2259], ["Si", 0.5, 1.0, 0.2259], ["Si", 0.6667, 0.3333, 0.2259], ["Si", 0.8333, 0.6667, 0.2259], ["Si", 0.8333, 0.1667, 0.2259], ["C", 0.1667, 0.6667, 0.2401], ["C", 0.3333, 0.0, 0.2401], ["C", 0.1667, 0.1667, 0.2401], ["C", 0.3333, 0.5, 0.2401], ["C", 0.5, 0.8333, 0.2401], ["C", 0.5, 0.3333, 0.2401], ["C", 0.6667, 0.6667, 0.2401], ["C", 0.8333, 0.0, 0.2401], ["C", 0.6667, 0.1667, 0.2401], ["C", 0.8333, 0.5, 0.2401], ["C", 0.0, 0.8333, 0.2401], ["C", 0.0, 0.3333, 0.2401], ["H", 0.1667, 0.6667, 0.2641], ["H", 0.3333, 0.0, 0.2641], ["H", 0.1667, 0.1667, 0.2641], ["H", 0.3333, 0.5, 0.2641], ["H", 0.5, 0.8333, 0.2641], ["H", 0.5, 0.3333, 0.2641], ["H", 0.6667, 0.6667, 0.2641], ["H", 0.8333, 0.0, 0.2641], ["H", 0.6667, 0.1667, 0.2641], ["H", 0.8333, 0.5, 0.2641], ["H", 0.0, 0.8333, 0.2641], ["H", 0.0, 0.3333, 0.2641], ["O", 0.3953, 0.0325, 0.7896], ["O", 0.7104, 0.207, 0.8812], ["Al", 0.5765, 0.0775, 0.7879], ["Sm", 0.9356, 0.4158, 0.876], ["Al", 0.4814, 0.8529, 0.6728], ["O", 0.3259, 0.4981, 0.9207], ["O", 0.6118, 0.0575, 0.8253], ["Sm", 0.7566, 0.485, 0.8009], ["Sm", 0.902, 0.8082, 0.7558], ["O", 0.8629, 0.5504, 0.8443], ["O", 0.8164, 0.6702, 0.6508], ["O", 0.3347, 0.198, 0.9627], ["Al", 0.1459, 0.4581, 0.9377], ["Al", 0.2725, 0.5569, 0.8182], ["O", 0.2345, 0.4872, 0.6968], ["Sm", 0.38, 0.9919, 0.849], ["O", 0.4517, 0.3548, 0.7933], ["Sm", 0.3225, 0.8694, 0.9285], ["O", 0.5618, 0.8191, 0.7059], ["Al", 0.485, 0.6727, 0.9395], ["O", 0.4964, 0.5152, 0.9631], ["O", 0.4034, 0.2274, 0.8531], ["O", 0.1531, 0.6153, 0.92], ["O", 0.6347, 0.8331, 0.6507], ["O", 0.9067, 0.1946, 0.8494], ["Sm", 0.9994, 0.7539, 0.8711], ["O", 0.3368, 0.6916, 0.6518], ["O", 0.4299, 0.0754, 0.8998], ["O", 0.9032, 0.5816, 0.9102], ["O", 0.605, 0.9414, 0.7716], ["O", 0.3786, 0.495, 0.84], ["Al", 0.3901, 0.2134, 0.8925], ["O", 0.4405, 0.4747, 0.7338], ["O", 0.355, 0.7516, 0.8258], ["O", 0.1436, 0.8964, 0.7297], ["O", 0.6608, 0.8272, 0.9645], ["Al", 0.7203, 0.0849, 0.8565], ["O", 0.6778, 0.6429, 0.7824], ["O", 0.6597, 0.1075, 0.7225], ["Al", 0.7732, 0.2759, 0.7396], ["O", 0.1073, 0.6412, 0.7019], ["O", 0.8384, 0.9849, 0.7363], ["O", 0.6517, 0.8929, 0.8609], ["O", 0.9475, 0.2978, 0.7411], ["O", 0.3713, 0.9065, 0.6957], ["O", 0.0708, 0.1607, 0.6988], ["Al", 0.3531, 0.3246, 0.8288], ["O", 0.1551, 0.3157, 0.6491], ["Sm", 0.8734, 0.5441, 0.6843], ["Sm", 0.3291, 0.6409, 0.8794], ["O", 0.2757, 0.7377, 0.7525], ["O", 0.867, 0.6545, 0.965], ["Sm", 0.0201, 0.1412, 0.8888], ["O", 0.1429, 0.7994, 0.963], ["O", 0.1387, 0.9194, 0.8365], ["O", 0.0114, 0.4862, 0.9649], ["O", 0.4029, 0.5955, 0.7856], ["O", 0.4932, 0.3572, 0.9151], ["O", 0.8377, 0.7076, 0.7106], ["O", 0.6276, 0.687, 0.9117], ["Al", 0.7218, 0.8507, 0.8927], ["O", 0.4779, 0.8051, 0.9144], ["O", 0.4972, 0.5024, 0.6533], ["Sm", 0.156, 0.979, 0.6826], ["O", 0.6805, 0.3457, 0.6527], ["O", 0.1294, 0.2233, 0.76], ["Sm", 0.6559, 0.6886, 0.6848], ["Al", 0.1767, 0.5768, 0.6738], ["Sm", 0.6905, 0.5355, 0.9309], ["Al", 0.0124, 0.6298, 0.9439], ["Sm", 0.6115, 0.8093, 0.8103], ["O", 0.0227, 0.5006, 0.6504], ["O", 0.7922, 0.0127, 0.9146], ["Al", 0.0595, 0.0025, 0.8153], ["O", 0.6797, 0.34, 0.9625], ["O", 0.976, 0.9922, 0.9635], ["Al", 0.6569, 0.9501, 0.7336], ["O", 0.848, 0.1687, 0.6516], ["O", 0.726, 0.3759, 0.7166], ["Sm", 0.6635, 0.1664, 0.9306], ["O", 0.1613, 0.1951, 0.823], ["O", 0.8183, 0.1449, 0.9654], ["O", 0.1223, 0.4767, 0.7928], ["O", 0.8787, 0.958, 0.8074], ["Sm", 0.9889, 0.2414, 0.8012], ["O", 0.9475, 0.6416, 0.778], ["O", 0.1087, 0.9568, 0.7817], ["Sm", 0.2987, 0.1456, 0.76], ["Al", 0.498, 0.5148, 0.7713], ["Sm", 0.2268, 0.5087, 0.7466], ["Al", 0.9902, 0.1606, 0.7331], ["Sm", 0.5432, 0.1711, 0.6874], ["O", 0.9969, 0.0078, 0.6497], ["Al", 0.8195, 0.9892, 0.9521], ["O", 0.3462, 0.6708, 0.9647], ["O", 0.3574, 0.1741, 0.7112], ["O", 0.2354, 0.8074, 0.8788], ["Sm", 0.3304, 0.3504, 0.6875], ["O", 0.1468, 0.8208, 0.6503], ["O", 0.898, 0.8857, 0.8817], ["Al", 0.2325, 0.8004, 0.7209], ["O", 0.5203, 0.006, 0.6499], ["O", 0.1365, 0.4956, 0.8501], ["O", 0.7151, 0.2588, 0.7781], ["O", 0.3328, 0.166, 0.6523], ["Al", 0.3344, 0.3359, 0.9384], ["O", 0.1798, 0.3425, 0.9633], ["O", 0.2297, 0.1993, 0.9072], ["Al", 0.9986, 0.1642, 0.664], ["O", 0.0128, 0.3226, 0.9128], ["O", 0.5012, 0.0053, 0.9633], ["Sm", 0.1819, 0.7814, 0.792]]}, "definitions": "The barrier for holes is the channel's valence edge less the insulator's, and that for electrons is the insulator's conduction edge less the channel's. By our own rule, the glass's valence edge passes over one filled level for every 20 anions, which in oxides usually puts it 0.2 to 0.7 eV under the highest, and with nitrogen can put it further. Its conduction edge passes over up to as many empty levels that are spread over fewer than ten atoms.", "run_times": ["r²SCAN and HSE06 on the channel's crystal in our DFT code (8 atoms): 8 s on 16 vCPUs (Intel Xeon).", "melt, quench and vibrations of the glass with PET-MAD, 6 runs (105 atoms): 2,243 to 2,611 s each on 4 vCPUs (AMD EPYC).", "r²SCAN relaxation of the glass in our DFT code, 6 runs (105 atoms): 200 to 678 s each on 16 vCPUs (AMD EPYC, Intel Xeon).", "levels of the glass in our DFT code, once with HSE06 and twice with dielectric-dependent PBE0, 6 runs (105 atoms): 163 to 250 s each on 16 vCPUs (AMD EPYC).", "melt and quench of the insulator on the channel with PET-MAD, 10 runs (280 atoms): 1,163 to 2,334 s each on 16 vCPUs (AMD EPYC).", "r²SCAN relaxation of the stack in our DFT code, 10 runs (376 atoms): 213 to 348 s each on 16 vCPUs (AMD EPYC)."]}